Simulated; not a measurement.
{"formula": "ZrSeS2", "space_group": "P2_1/m", "property": "electronic permittivity and Born charges", "method": {"name": "HSE06 perturbation theory, with the ions held, on the structure from r²SCAN+rVV10", "program": "dft", "known_error": "In our tests of HSE06 on 19 crystals without moments, the electronic permittivity was typically 2% from the measured one, and at worst 35% too low."}, "notes": ["The indices and the reflectance, at normal incidence, hold well below the gap and above the vibrations, and the polarisability is by Clausius and Mossotti's relation. A single permittivity is a mean over directions, and the single index and the reflectance follow from the mean electronic permittivity. The principal indices are listed lowest first, and the birefringence is their spread.", "Tensors have x along a and y in the plane of a and b, and a Born tensor is that of the atom at its site's listed position, with a row for each direction of the field. An element's sites are numbered in the structure's order.", "The structure's stability wasn't tested in HSE06."], "caution": "Some of these results are doubtful; see the notes after them.", "structure": {"cell": {"a": 5.345, "b": 3.687, "c": 9.122, "beta": 97.41}, "sites": [["Zr", "2e", 0.2139, 0.25, 0.3357], ["Se", "2e", 0.7367, 0.25, 0.4409], ["S", "2e", 0.0201, 0.25, 0.8316], ["S", "2e", 0.6325, 0.25, 0.8355]], "relaxed_in": "r²SCAN+rVV10", "starting_structure": "a calculated one from the Open Quantum Materials Database"}, "values": {"electronic_permittivity": 7.12, "refractive_index": 2.67, "principal_refractive_indices": [2.295, 2.714, 2.956], "birefringence": 0.661, "reflectance_below_the_gap": 0.207, "electronic_polarisability_Å3_per_formula_unit": 14.3, "electronic_permittivity_tensor": [[7.37, 0, 0.02], [0, 8.74, 0], [0.02, 0, 5.27]], "born_charges_e": [{"site": "Zr", "mean": 3.47, "tensor": [[2.83, 0, 0.04], [0, 5.66, 0], [0.04, 0, 1.93]]}, {"site": "Se", "mean": -1.75, "tensor": [[-2.13, 0, -0.02], [0, -2.22, 0], [-0.01, 0, -0.91]]}, {"site": "S1", "mean": -0.88, "tensor": [[-0.43, 0, -0.27], [0, -1.71, 0], [-0.64, 0, -0.51]]}, {"site": "S2", "mean": -0.84, "tensor": [[-0.27, 0, 0.24], [0, -1.73, 0], [0.61, 0, -0.51]]}]}, "ground_state": {"method": "r²SCAN+rVV10", "program": "dft", "energy_above_hull_meV_per_atom": 54, "magnetic_order": "none"}, "notes_on_the_results": {"notes": ["Those differ slightly, which adds to the error of any difference between the runs, and can by itself fail a check.", "The field's k-mesh was a little too coarse. So HSE06's response is corrected by two thirds of the change that r²SCAN shows from that mesh to a converged one, since HSE06's electronic permittivity changed by about that share in our tests. Uncorrected, the mean electronic permittivity is 6.96.", "Light that passes straight through the layers has indices of 2.714 and 2.956, which differ by 0.242.", "Where the gap without exact exchange is narrow or closed, as it is here, HSE06's electronic permittivity can be far off.", "The remaining notes are on the crystal's structure and ground state.", "The crystal lies 54 meV per atom above another structure of this formula, one from our own calculations in space group P2_1/m too but with its atoms arranged differently.", "At its size, the gap in r²SCAN+rVV10 is typically 20 to 40% too narrow, by our tests, and can be under half the real one."]}, "run_times": {"this_property": ["HSE06 single point (8 atoms, 48 k-points): 11 s on 16 vCPUs (AMD EPYC).", "HSE06 DFPT permittivity and Born charges with their ground state (8 atoms, 48 k-points): 12 min on 16 vCPUs (AMD EPYC).", "r²SCAN DFPT permittivity and Born charges with their ground state (8 atoms, 48 k-points): 44 s on 16 vCPUs (AMD EPYC).", "r²SCAN DFPT permittivity and Born charges with their ground state (8 atoms, 140 k-points, 480-point k-mesh for the density and further k-points of its own for the field's response): 6.5 min on 4 vCPUs (Intel Xeon Platinum 8488C).", "Together these used 3.9 vCPU-hours."]}}